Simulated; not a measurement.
{"formula": "Y5Ir4Pd", "space_group": "P4/mmm", "property": "magnetic moments under pressure", "method": {"name": "r²SCAN, from cells of slightly less and more volume with the shape and atoms relaxed, at 0 K", "program": "dft", "known_error": "In our tests of r²SCAN on three strongly magnetic metals, the net moment's fall with pressure was within 12% of the measured one in two of them, but three times too small in YFe₂, and in 29 crystals whose d ln m/d ln V was 1 or more, another meta-GGA found no magnetic order in half, and typically differed by a factor of two in the rest."}, "notes": ["The values leave out spin–orbit coupling."], "caution": "The crystal's structure or ground state is in some doubt; see the notes after the results.", "structure": {"cell": {"a": 3.379, "c": 17.708}, "sites": [["Y", "1a", 0, 0, 0], ["Y", "2g", 0, 0, 0.1975], ["Y", "2g", 0, 0, 0.394], ["Ir", "2h", 0.5, 0.5, 0.099], ["Ir", "2h", 0.5, 0.5, 0.2984], ["Pd", "1d", 0.5, 0.5, 0.5]], "relaxed_in": "r²SCAN", "starting_structure": "a calculated one from the Alexandria database"}, "values": {"log_moment_slope_with_log_volume": 13.3, "hydrostatic_bulk_modulus_GPa": 125}, "ground_state": {"method": "r²SCAN", "program": "dft", "energy_above_hull_meV_per_atom": 6, "magnetic_order": "ferromagnetic", "kind_of_order_is_decided_in_this_method": false}, "notes_on_the_results": {"notes": ["With 2% less and more volume (steps of 0.02 in ln V), and the shape and atoms relaxed, in the same magnetic order, the pressure changes by +2.61 and −2.41 GPa, which is a bulk modulus of 125 GPa. Each 1% of volume changes a by 0.38% and c by 0.24%.", "The integral of the spin density's size, which is 0.05 μB per atom, changes by −32.26% when squeezed and by +20.74% when stretched, so d ln m/d ln V is 13.25. The net moment changes by −0.061 and +0.018 μB per formula unit.", "The remaining notes are on the crystal's structure and ground state.", "The magnetic order is undecided, since the lowest states are too close to rank with confidence. DFT often gives a metal weak moments that the real one lacks, so this one's may not be real.", "Spin–orbit coupling takes the ground state's largest spin moment from 0.22 to 0.15 μB."]}, "run_times": {"this_property": ["r²SCAN relaxation in a fixed cell, 7 runs (10 atoms, 484 k-points, spin-polarised): from 20 s (2 steps) to 67 s (3 steps) on 16 vCPUs, summing to 5.5 min."]}}